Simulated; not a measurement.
{"formula": "KDyS2", "space_group": "R-3m", "property": "point defect", "of": {"defect": "interstitial Dy"}, "method": {"name": "r²SCAN+rVV10 supercell at one k-point, searched from several starting structures in PBEsol, corrected for its size, and set against HSE06's band edges, with the 4f electrons of Dy held in the core, as many as Dy³⁺ has", "program": "VASP 6.6.1, with our DFT code for the band edges and the permittivity, and pydefect 0.10.1 for the correction", "known_error": "This sort of defect wasn't checked systematically, but donors' levels deeper than 0.1 eV were 0.4 eV from measured ones on average, and anion vacancies' 0.6 eV; any level at which the 4f shell of Dy gains or loses an electron is missing, and so is any charge that needs one; formation energies were 0.5 eV off for Schottky and Frenkel pairs, nearly all in halides, and a like calculation of neutral oxygen vacancies was 0.8 eV off."}, "notes": ["Charges from +3 to −3 were calculated, in a supercell of 48 atoms whose images lie 11.1 Å apart. There, at one mean-value k-point, away from Γ, VASP relaxed 19 defect structures with PBEsol, and then, with r²SCAN+rVV10, the best at each charge that the defect held. A relaxation stops, often at its first step in the second functional, once it is predicted to gain under 4 meV more in the first or 8 meV in the second, and that gain is counted. One that runs out of steps may have up to 50 meV left. The size correction (after Kumagai and Oba) uses a static permittivity of 6.9 to 13.2 by axis.", "The remaining notes are on the crystal's structure and ground state.", "Dy is calculated as trivalent, with its 4f electrons held in the core, so their moment and levels are left out. Its PAW file is pslibrary's, regenerated with an added f projector that was set by agreement with VASP.", "The gap in r²SCAN+rVV10 is usually too narrow, but the 4f levels that are left out, above all Pr's and Tb's, can really lie inside a wide gap, and make the real one narrower still."], "caution": "Some of these results are doubtful; see the notes after them.", "values": {"host_band_gap_eV": 3.22, "stable_charges": [3, 2, 1, 0], "further_charges_may_be_stable": true, "transition_levels": [{"charges": "+3/+2", "above_valence_band_eV": 2.19, "below_conduction_band_eV": 1.03}, {"charges": "+2/+1", "above_valence_band_eV": 2.79, "below_conduction_band_eV": 0.43}, {"charges": "+1/0", "above_valence_band_eV": null, "below_conduction_band_eV": null}], "formation_energy_with_fermi_level_at_valence_band_top_eV": {"+3": -3.32, "+2": -1.12, "+1": 1.66, "0": 4.7}, "formation_energy_with_fermi_level_in_mid_gap_eV": 1.51, "growth_for_these_energies": {"favours_the_defect": "most", "chemical_potentials_from_elements_at_0_K_eV": {"Dy": -0.5}, "in_equilibrium_with": ["elemental K", "solid DyS from the Materials Project"]}, "opposite_growth": {"chemical_potentials_from_elements_at_0_K_eV": {"Dy": -6.34}, "in_equilibrium_with": ["solid K₂S₅ from the Materials Project", "solid K₂S₃ from the Materials Project"], "adds_to_formation_energy_eV": 5.84}, "unpaired_electrons_outside_4f_shells": {"+3": 0, "+2": 1, "+1": 2, "0": 3}, "capture_of_a_carrier": {"charge_before": 2, "captures": "hole", "zero_phonon_line_eV": 2.19, "relaxation_energy_eV": 0.37, "mean_phonon_energy_meV": 31, "huang_rhys_factor": 11.9, "classical_barrier_to_nonradiative_capture_eV": 2.21, "emission_peak_if_radiative_eV": 1.82, "emission_width_at_300_K_eV": 0.35}}, "structure": {"cell": {"a": 4.016, "c": 21.791}, "sites": [["K", "3a", 0, 0, 0], ["Dy", "3b", 0, 0, 0.5], ["S", "6c", 0, 0, 0.2347]], "relaxed_in": "r²SCAN+rVV10", "starting_structure": "a measured one from the Crystallography Open Database"}, "ground_state": {"method": "r²SCAN+rVV10", "program": "our DFT code", "energy_above_hull_meV_per_atom": 0, "magnetic_order_without_4f_moments": "none"}, "notes_on_the_results": {"notes": ["Aligned by the mean electrostatic potential, HSE06's valence-band top lies 0.36 eV below r²SCAN+rVV10's, and its conduction-band bottom 0.22 eV above r²SCAN+rVV10's, whose gap is 2.64 eV with the supercell's settings. The 4f electrons of Dy are held in the core, so any band edge, level or trapping that they would bring is left out. Unless it is said below, a deep level stays put while those edges move, so its depth changes by that edge's shift.", "At a charge of +1 and 0 the electron has a wide orbital made of the band's own states, so that electron's energy is counted from the conduction-band bottom, and moves with it from r²SCAN to HSE06. It isn't clear whether one of its orbitals shifts with a band edge from r²SCAN to HSE06, which leaves its donor level and its acceptor level unsettled.", "At a charge of +3, it has 4 S at 2.56 to 2.64 Å and 3 K at 3.07 Å. At a charge of +2, with one unpaired electron and 70% of the atoms' spin on two Dy, it has 4 S at 2.58 to 2.68 Å and 3 K at 3.05 to 3.09 Å. At a charge of +1, with two unpaired electrons and 53% of the atoms' spin on two Dy, it has 4 S at 2.59 to 2.70 Å, 3 K at 3.06 Å and 1 Dy at 3.11 Å. At a charge of 0, with three unpaired electrons and 50% of the atoms' spin on two Dy, it has 4 S at 2.59 to 2.74 Å, 3 K at 3.02 Å and 1 Dy at 3.08 Å.", "From its element at 0 K, whatever else that would form, it costs 0.50 eV less.", "At a charge of +2 the defect can capture a hole from the valence-band top, which frees 2.19 eV. The atoms then move, by 1.8 amu^½ Å in mass-weighted distance, and give 0.37 eV to phonons, so the emission peaks at 1.82 eV. Of that relaxation, 0.20 eV is the correction for the cell's size, mostly for the ions' polarisation beyond it. The motion and its forces are only those within the cell. By the forces that set off that motion, the phonons' mean energy is 31 meV, and so the Huang–Rhys factor is 12. That makes the band 0.25 eV wide at half its height in the cold, and 0.35 eV at 300 K. The two states' parabolas cross 2.2 eV up, which is the classical barrier to capture without light. Any error in HSE06's gap passes into these energies. Stiff modes rule the phonons' mean energy, so the Huang–Rhys factor is a lower bound. This isn't the light of a transition within Dy's own d or f shells, which wasn't calculated. In our tests in GaN, this method's emission peaks were 0.15 to 0.9 eV too low.", "These numbers aren't settled, and are only for information. Counted from the valence-band top, the runs put the level (+1/0) at 3.04 eV.", "With the Fermi level at the valence-band top, the formation energy is 8.37 eV at a charge of −1, 12.23 eV at −2 and 16.37 eV at −3. By these runs those charges are never stable, and in a larger cell the defect may not keep them.", "With the Fermi level less than 1.11 eV above the valence-band top its energy is below zero, so it would form until it had pushed the Fermi level back.", "The size correction reaches 2.1 eV, so the energy at a charge of +3 is less sure. Each charge's spin was chosen at a k-point that splits degenerate levels, and in PBEsol unless another came close there, so a higher one may be the true one. Only its likeliest places were calculated, so a lower one may have been missed. Only the nearest neighbours are listed, so longer bonds may be left out. HSE06 often makes so wide a gap too narrow, by a few tenths of an eV or, in the widest, by over 2 eV, so levels may lie further from one edge or both than is given, and one just inside the true gap may be missed. The edges' error also passes into the formation energies of charged states, and of those with a shallow or localised carrier.", "The remaining notes are on the crystal's structure and ground state.", "Learned potentials relaxed some other structures of this formula and put them higher, and DFT didn't calculate them, so one may still be lower."]}, "run_times": {"this_property": ["Our DFT code, r²SCAN single point, 2 runs (4 atoms): 6 s (108 k-points) and 8 s (400 k-points) on 4 vCPUs (AMD EPYC).", "Our DFT code, r²SCAN single point with band energies, 3 runs (4 atoms): from 6 s (108 k-points, bands at 8 k-points) to 8 s (108 k-points, bands at 68 k-points) on 4 vCPUs (AMD EPYC), summing to 20 s.", "Our DFT code, HSE06 single point (4 atoms, 108 k-points): 11 s on 16 vCPUs (AMD EPYC).", "Our DFT code, r²SCAN DFPT Γ-point phonons, permittivity and Born charges with their ground state (4 atoms, 108 k-points, 256-point k-mesh for the field's response in a reduced basis, 400-point k-mesh for the sum of the electric susceptibility): 2.8 min on 4 vCPUs (AMD EPYC).", "pydefect, finite-size charge corrections, 26 runs: 2 to 3 s each on 4 vCPUs (AMD EPYC), summing to 55 s.", "Its runs, timed or not, include those on the perfect crystal, and any on an element, but not those behind its hull of competing phases."]}}